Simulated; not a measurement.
{"formula": "MnRhAl2", "space_group": "P4/mmm", "property": "electric field gradients and quadrupole couplings", "method": {"name": "r²SCAN", "program": "dft", "known_error": "In our tests on 74 crystals, none a known magnet or with a U, 83 quadrupole couplings lay typically 10% from the measured ones, but small ones can be far off, and in four salts with nearly degenerate d orbitals Fe's Mössbauer splittings were mostly 1.6 to 3 times too large."}, "notes": ["The gradients are for atoms at rest. Vzz is the tensor's principal value of largest size. A coupling is the size of eQVzz/h, for the isotope's tabulated quadrupole moment Q (Stone, IAEA, INDC(NDS)-0833, 2021).", "The remaining notes are on the crystal's structure and ground state.", "r²SCAN can give a metal moments that are too large, or that the real one lacks, and can choose the wrong order."], "caution": "Some of these results are doubtful; see the notes after them.", "values": {"sites": {"Mn": {"Vzz_1e21_V_per_m2": 0.59, "asymmetry": 0.61, "isotope": "55Mn", "quadrupole_coupling_size_MHz": 4.7, "highest_NQR_line_MHz": 1.32}, "Rh": {"Vzz_1e21_V_per_m2": 5.91, "asymmetry": 0.15}, "Al": {"Vzz_1e21_V_per_m2": 0.41, "asymmetry": 0.8, "isotope": "27Al", "quadrupole_coupling_size_MHz": 1.46, "highest_NQR_line_MHz": 0.398}}}, "structure": {"cell": {"a": 4.045, "c": 3.309}, "sites": [["Mn", "1a", 0, 0, 0], ["Rh", "1c", 0.5, 0.5, 0], ["Al", "2e", 0, 0.5, 0.5]], "relaxed_in": "r²SCAN", "starting_structure": "a calculated one from the Alexandria database"}, "ground_state": {"method": "r²SCAN", "program": "dft", "energy_above_hull_meV_per_atom": 68, "magnetic_order": "antiferromagnetic"}, "notes_on_the_results": {"notes": ["By Löwdin's projections, Al's p orbital along the axis of Vzz holds 0.73 electrons, and the two across it 0.82 each on average. These counts move charge from anions to cations, so they compare only between sites with like neighbours, and to about 0.03 electron. In our tests an imbalance of under 0.2 electron followed the gradient poorly.", "At Mn and Rh, a coarser mesh of k-points may change the gradient by up to a quarter, or by 0.04 × 10²¹ V/m² where it is small.", "The gradients are those of the magnetic state, whose order, uneven filling of the orbitals or slight distortion can give a site a gradient or an asymmetry that the structure's symmetry forbids. Where it makes a site's atoms differ, the largest is given. Vzz runs from −0.28 to +0.41 at Al. An NQR line leaves out the hyperfine field of that order, which would split it.", "Where the asymmetry is near 1, Vzz's sign and axis say little."]}, "run_times": {"this_property": ["r²SCAN single point with electric field gradients, 2 runs (8 atoms, spin-polarised): 30 s (1,728 k-points) and 58 s (3,528 k-points) on 16 vCPUs (Intel Xeon).", "r²SCAN single point (8 atoms, 792 k-points, spin-polarised): 8 s on 16 vCPUs (AMD EPYC).", "Together these used 26 vCPU-minutes."]}}